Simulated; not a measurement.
{"material": "amorphous Zr₀.₉Sr₀.₁O₁.₉ on monolayer MoTe₂", "family": "amorphous insulators on monolayer channels", "design": {"channel": "MoTe2", "host": "Zr", "guest": "Sr", "share": 0.1, "nitrogen": 0}, "what": "one periodic stack of amorphous Zr₀.₉Sr₀.₁O₁.₉ and monolayer MoTe₂, with two interfaces", "formula": "Mo12Sr5Zr42H8O93Te24", "method": "A stack is periodic, with one perfect trigonal prismatic sheet of 12 formula units between the two faces of a film of the insulator. The film was melted and quenched alone by the learned potential PET-MAD, with every mass set to 25 u, and four hydrogens on each face, which extra anions balance (two H₂O in an oxide). Restraints kept it within 21 Å, the anions apart, and each hydrogen on an anion near its face. That potential, with D3's dispersion, laid the sheet on the film and set the stack's height. Then r²SCAN+rVV10 relaxed its atoms for up to about eight steps at Γ, and r²SCAN at one other k-point lined up the sheet and the film's middle by the potentials at their atoms. The insulator's edges are medians over 6 cells of the glass alone, which PET-MAD quenched and r²SCAN relaxed. They are from PBE0 with 1/ε∞ of exact exchange, in one snapshot of PET-MAD's zero-point and 300 K vibrations. The sheet is cut from the 2H crystal, as r²SCAN+rVV10 relaxes that. Its edges are the free sheet's in HSE06, each moved as spin–orbit coupling moves r²SCAN's. The code is our DFT code, but for the crystal, the spin–orbit shifts and the glass's ε∞, which are VASP's.", "check_against_measurements": {"summary": "This method failed its check, against 20 barriers for holes by photoemission on MoS₂ and WS₂ of one or more layers. A change of insulator was 1.31 eV off (root mean square), where 0.5 was allowed and predicting no change gives 1.28. The values were 1.0 eV off, and the worst, one each of TiO₂ and ZnO, 2.5 eV. Three changes of channel on silica were 0.95 eV off, against 0.57. Six conduction edges by internal photoemission were from 0.4 eV too low to 1.4 eV too high. These figures are from before hydrogen was tethered to the anions in the melt. The channel's gap, which the barrier for electrons subtracts, is unchecked, as are the density, the permittivity and the bonds.", "properties": {}}, "caveats": ["The barriers rest on the dipoles of the film's faces, which the potential and the assumed amount of hydrogen set, and the standard errors leave that out. The potential feels no long-range field, and nothing keeps a film unpolarised. So a stack's barriers are for the film's middle, between faces whose own can differ by 2 eV. An insulator that is grown on a sheet may meet it quite differently, and its screening of the sheet's gap isn't included.", "A stack has a gap if r²SCAN gives it over 0.3 eV at its one k-point. The others are averaged in, and the mean is unsound if they are the majority.", "By our own rule, a cell is partly crystallised if its cations' strongest Bragg peak is over half a perfect crystal's. Glassy ones have 0.15 to 0.4 of it, and some lie between.", "The hybrid's gaps of these glasses can miss those of real films by about 2 eV either way. Silica's is 9.9 eV against a measured 8.9 (Afanas'ev and Stesmans, 2000).", "The quick quench leaves defects in some films, such as molecules of water, or silicon with under four anions."], "this_stack": {"electron_barrier_ev": 2.029, "hole_barrier_ev": 2.173, "r2scan_gap_at_one_k_point_ev": 1.492}, "mean_of_all_stacks": {"electron_barrier_ev": 1.732, "hole_barrier_ev": 2.469, "percent_with_a_gap": 100.0}, "partly_crystallised": false, "strongest_bragg_peak_of_the_cations": 0.256, "closest_pair_across_without_hydrogen": {"atoms": "Te–O", "angstrom": 3.09}, "hydrogens_on_no_anion": 0, "oxygens_with_two_or_more_hydrogens": 0, "quench_ps": 14.4, "structure_from_learned_potential": {"lattice_angstrom": [[12.271, 0.0, 0.0], [-6.135, 10.627, 0.0], [0.0, 0.0, 23.575]], "sites_fractional": [["Mo", 0.1853, 0.696, 0.0758], ["Te", 0.8542, 0.3644, 0.9988], ["Te", 0.8511, 0.3624, 0.1508], ["Mo", 0.3522, 0.0308, 0.0755], ["Te", 0.0194, 0.6971, 0.9995], ["Te", 0.0191, 0.6953, 0.1523], ["Mo", 0.183, 0.1941, 0.0778], ["Te", 0.8555, 0.8644, 0.0007], ["Te", 0.8529, 0.8621, 0.1499], ["Mo", 0.3505, 0.5305, 0.0764], ["Te", 0.0201, 0.1963, 0.9999], ["Te", 0.0163, 0.1955, 0.1532], ["Mo", 0.5189, 0.8642, 0.0742], ["Te", 0.1848, 0.5292, 0.9995], ["Te", 0.1842, 0.5299, 0.1528], ["Mo", 0.5194, 0.3628, 0.0759], ["Te", 0.1842, 0.0292, 0.0003], ["Te", 0.1867, 0.029, 0.1531], ["Mo", 0.6851, 0.6951, 0.0748], ["Te", 0.3495, 0.3617, 0.0026], ["Te", 0.3526, 0.364, 0.1522], ["Mo", 0.8525, 0.031, 0.0756], ["Te", 0.5172, 0.694, 0.9991], ["Te", 0.5194, 0.6989, 0.1501], ["Mo", 0.6851, 0.1979, 0.0737], ["Te", 0.351, 0.8632, 0.999], ["Te", 0.3526, 0.864, 0.1509], ["Mo", 0.8532, 0.5304, 0.0754], ["Te", 0.5167, 0.197, 0.9982], ["Te", 0.5198, 0.1962, 0.1514], ["Mo", 0.0215, 0.8633, 0.0766], ["Te", 0.6861, 0.5283, 0.9991], ["Te", 0.6866, 0.5298, 0.1512], ["Mo", 0.0193, 0.3629, 0.0761], ["Te", 0.6864, 0.0301, 0.9979], ["Te", 0.6845, 0.0326, 0.1498], ["Zr", 0.6715, 0.8364, 0.4378], ["Zr", 0.2629, 0.3514, 0.7287], ["O", 0.3763, 0.0956, 0.3316], ["O", 0.1925, 0.6144, 0.4107], ["Zr", 0.7202, 0.3398, 0.3807], ["Zr", 0.4768, 0.6806, 0.7358], ["Zr", 0.6711, 0.2098, 0.7944], ["O", 0.4976, 0.9823, 0.6273], ["Zr", 0.8559, 0.5518, 0.7718], ["O", 0.0391, 0.9142, 0.5842], ["Zr", 0.8588, 0.1773, 0.6516], ["Zr", 0.5971, 0.4819, 0.716], ["O", 0.1662, 0.7281, 0.6752], ["O", 0.3084, 0.5293, 0.7247], ["O", 0.6307, 0.3904, 0.3177], ["O", 0.6141, 0.6552, 0.7013], ["O", 0.7813, 0.7517, 0.6156], ["O", 0.5969, 0.8945, 0.3624], ["Zr", 0.3133, 0.0771, 0.7107], ["O", 0.8427, 0.1997, 0.809], ["O", 0.7651, 0.4437, 0.5386], ["O", 0.2731, 0.9399, 0.6292], ["Zr", 0.9852, 0.3625, 0.7785], ["Zr", 0.8347, 0.3218, 0.535], ["O", 0.9812, 0.713, 0.8103], ["O", 0.5618, 0.6486, 0.4594], ["O", 0.4574, 0.4466, 0.7825], ["O", 0.9268, 0.0505, 0.6664], ["Zr", 0.5574, 0.757, 0.3068], ["O", 0.4126, 0.7666, 0.2723], ["O", 0.4816, 0.7626, 0.5956], ["O", 0.6187, 0.4084, 0.6342], ["O", 0.5425, 0.2246, 0.8439], ["Zr", 0.0563, 0.4232, 0.3897], ["O", 0.1666, 0.2947, 0.6471], ["O", 0.3204, 0.8321, 0.5447], ["O", 0.7238, 0.5051, 0.4204], ["Zr", 0.4335, 0.2759, 0.3471], ["O", 0.1845, 0.9122, 0.7478], ["O", 0.3502, 0.6153, 0.4917], ["Zr", 0.0825, 0.1066, 0.6108], ["Zr", 0.8655, 0.8428, 0.5398], ["Zr", 0.7959, 0.8614, 0.6918], ["Zr", 0.1582, 0.4046, 0.5832], ["O", 0.4017, 0.3789, 0.4791], ["O", 0.1431, 0.2903, 0.5186], ["O", 0.6308, 0.332, 0.7377], ["O", 0.9558, 0.2337, 0.5793], ["O", 0.5008, 0.4405, 0.892], ["O", 0.5259, 0.2738, 0.4165], ["O", 0.6049, 0.6182, 0.2741], ["Zr", 0.1154, 0.1945, 0.3566], ["O", 0.8613, 0.6844, 0.5232], ["O", 0.7054, 0.9885, 0.6401], ["O", 0.1962, 0.817, 0.4495], ["O", 0.0703, 0.9865, 0.8532], ["Sr", 0.748, 0.9666, 0.8313], ["O", 0.4213, 0.3879, 0.6765], ["Zr", 0.7796, 0.5808, 0.5987], ["O", 0.1273, 0.505, 0.3089], ["O", 0.6633, 0.1576, 0.3614], ["O", 0.595, 0.0193, 0.7975], ["O", 0.7026, 0.8994, 0.2598], ["O", 0.9582, 0.0385, 0.5414], ["O", 0.7079, 0.273, 0.4632], ["Zr", 0.0411, 0.5445, 0.6504], ["Zr", 0.433, 0.3537, 0.5947], ["O", 0.0581, 0.1257, 0.4362], ["Zr", 0.3316, 0.7798, 0.466], ["Sr", 0.8013, 0.0803, 0.3229], ["O", 0.6987, 0.5622, 0.7971], ["Zr", 0.3825, 0.5118, 0.4238], ["O", 0.7471, 0.251, 0.6105], ["O", 0.4253, 0.9554, 0.4135], ["O", 0.9687, 0.6497, 0.6172], ["O", 0.4061, 0.6407, 0.3622], ["O", 0.9462, 0.8228, 0.701], ["Zr", 0.6812, 0.5732, 0.349], ["O", 0.6894, 0.8351, 0.5314], ["O", 0.2716, 0.2698, 0.298], ["Sr", 0.9703, 0.659, 0.4379], ["O", 0.5874, 0.5204, 0.5517], ["Zr", 0.2702, 0.9864, 0.4062], ["Zr", 0.6061, 0.2387, 0.6632], ["Zr", 0.3278, 0.7885, 0.6274], ["Zr", 0.6023, 0.9524, 0.5655], ["O", 0.2691, 0.1791, 0.3965], ["O", 0.2067, 0.3761, 0.4029], ["O", 0.9759, 0.3495, 0.6874], ["O", 0.2157, 0.5842, 0.6195], ["Zr", 0.2397, 0.2113, 0.4812], ["Zr", 0.2623, 0.665, 0.3278], ["Zr", 0.9359, 0.1526, 0.4877], ["O", 0.0061, 0.5406, 0.7377], ["O", 0.1135, 0.3045, 0.7757], ["O", 0.7194, 0.7593, 0.8815], ["O", 0.4066, 0.7987, 0.712], ["O", 0.499, 0.2567, 0.5406], ["O", 0.9067, 0.4509, 0.381], ["Zr", 0.6188, 0.0712, 0.4446], ["O", 0.6484, 0.8675, 0.7351], ["Sr", 0.1951, 0.7184, 0.778], ["Zr", 0.0816, 0.8387, 0.6495], ["O", 0.1539, 0.0532, 0.6723], ["Zr", 0.4988, 0.6387, 0.543], ["O", 0.6988, 0.7541, 0.3629], ["O", 0.8596, 0.898, 0.7732], ["O", 0.4937, 0.6829, 0.8185], ["O", 0.8272, 0.3943, 0.8087], ["O", 0.7824, 0.0415, 0.4285], ["O", 0.5235, 0.0573, 0.5221], ["O", 0.358, 0.4749, 0.5804], ["Sr", 0.4733, 0.9845, 0.3049], ["O", 0.276, 0.1963, 0.8861], ["O", 0.7156, 0.1716, 0.7089], ["O", 0.4244, 0.178, 0.6369], ["O", 0.8536, 0.8587, 0.4481], ["O", 0.4832, 0.0895, 0.7242], ["O", 0.9596, 0.3264, 0.467], ["Zr", 0.918, 0.8686, 0.3676], ["Zr", 0.3776, 0.0597, 0.5598], ["O", 0.9723, 0.0281, 0.3235], ["O", 0.7908, 0.5628, 0.6935], ["Zr", 0.5818, 0.5917, 0.8456], ["O", 0.1135, 0.5122, 0.831], ["Zr", 0.5737, 0.9766, 0.7115], ["Zr", 0.6019, 0.3951, 0.4874], ["O", 0.0868, 0.9026, 0.3833], ["O", 0.5401, 0.8774, 0.4772], ["O", 0.315, 0.2072, 0.7636], ["O", 0.0036, 0.455, 0.5719], ["O", 0.8701, 0.6927, 0.3426], ["O", 0.2827, 0.0596, 0.4866], ["O", 0.2382, 0.823, 0.3255], ["O", 0.4863, 0.4666, 0.3705], ["Zr", 0.0151, 0.8818, 0.7852], ["O", 0.9955, 0.2592, 0.3469], ["Zr", 0.4291, 0.2913, 0.8364], ["O", 0.751, 0.1109, 0.5212], ["O", 0.2625, 0.186, 0.5684], ["H", 0.5626, 0.5571, 0.2447], ["H", 0.7496, 0.88, 0.2328], ["H", 0.2782, 0.3158, 0.2638], ["H", 0.1596, 0.8192, 0.3172], ["H", 0.1414, 0.0644, 0.8677], ["H", 0.1669, 0.4903, 0.852], ["H", 0.2483, 0.2462, 0.9062], ["H", 0.8012, 0.7711, 0.8897]]}, "structure_after_r2scan": {"lattice_angstrom": [[12.271, 0.0, 0.0], [-6.135, 10.627, 0.0], [0.0, 0.0, 23.575]], "sites_fractional": [["Mo", 0.2041, 0.7212, 0.0778], ["Te", 0.8769, 0.3936, 0.0018], ["Te", 0.8747, 0.3921, 0.1518], ["Mo", 0.3757, 0.0658, 0.0774], ["Te", 0.0435, 0.7267, 0.9999], ["Te", 0.0425, 0.7237, 0.1559], ["Mo", 0.2014, 0.218, 0.0792], ["Te", 0.8786, 0.8939, 0.0043], ["Te", 0.8762, 0.8915, 0.1505], ["Mo", 0.3727, 0.5627, 0.0772], ["Te", 0.0425, 0.2252, 0.0007], ["Te", 0.0402, 0.2255, 0.1561], ["Mo", 0.546, 0.8932, 0.0768], ["Te", 0.2074, 0.5588, 1.0], ["Te", 0.2078, 0.5586, 0.1551], ["Mo", 0.5468, 0.3929, 0.077], ["Te", 0.207, 0.0572, 0.001], ["Te", 0.2097, 0.058, 0.1565], ["Mo", 0.7043, 0.7206, 0.0764], ["Te", 0.3713, 0.3897, 0.0046], ["Te", 0.3755, 0.3929, 0.1516], ["Mo", 0.8753, 0.0648, 0.0779], ["Te", 0.5403, 0.7243, 0.9996], ["Te", 0.5405, 0.7249, 0.1522], ["Mo", 0.7041, 0.2239, 0.0759], ["Te", 0.3744, 0.8934, 0.0029], ["Te", 0.3761, 0.8948, 0.1512], ["Mo", 0.8774, 0.5638, 0.0771], ["Te", 0.5405, 0.2275, 0.9988], ["Te", 0.5431, 0.2274, 0.1544], ["Mo", 0.049, 0.8912, 0.0787], ["Te", 0.71, 0.5587, 0.9997], ["Te", 0.7108, 0.5597, 0.1537], ["Mo", 0.0459, 0.3919, 0.0776], ["Te", 0.7091, 0.0597, 0.9996], ["Te", 0.707, 0.0627, 0.1534], ["Zr", 0.6653, 0.8282, 0.4372], ["Zr", 0.2581, 0.3455, 0.7283], ["O", 0.3675, 0.087, 0.331], ["O", 0.1845, 0.6038, 0.4093], ["Zr", 0.7118, 0.3305, 0.3796], ["Zr", 0.4776, 0.6761, 0.7347], ["Zr", 0.663, 0.2022, 0.7932], ["O", 0.4893, 0.9778, 0.6255], ["Zr", 0.8588, 0.5514, 0.7701], ["O", 0.0304, 0.9046, 0.5862], ["Zr", 0.8516, 0.1701, 0.6505], ["Zr", 0.5933, 0.4722, 0.7152], ["O", 0.1609, 0.7208, 0.6756], ["O", 0.3076, 0.525, 0.7261], ["O", 0.6216, 0.3816, 0.3171], ["O", 0.616, 0.6498, 0.7019], ["O", 0.778, 0.7442, 0.6156], ["O", 0.5899, 0.8872, 0.3622], ["Zr", 0.3082, 0.0708, 0.7114], ["O", 0.836, 0.1937, 0.8082], ["O", 0.7599, 0.4376, 0.5366], ["O", 0.2652, 0.9309, 0.6278], ["Zr", 0.979, 0.3558, 0.7779], ["Zr", 0.8284, 0.315, 0.5335], ["O", 0.9816, 0.7082, 0.8129], ["O", 0.5548, 0.6401, 0.4591], ["O", 0.458, 0.4427, 0.7828], ["O", 0.9169, 0.0383, 0.6645], ["Zr", 0.5509, 0.7505, 0.3059], ["O", 0.4059, 0.7583, 0.2714], ["O", 0.4765, 0.7562, 0.5956], ["O", 0.6111, 0.3998, 0.633], ["O", 0.5342, 0.212, 0.8442], ["Zr", 0.0489, 0.4131, 0.3879], ["O", 0.1591, 0.2859, 0.6476], ["O", 0.3153, 0.8228, 0.5437], ["O", 0.7158, 0.4959, 0.4197], ["Zr", 0.4251, 0.2669, 0.3462], ["O", 0.1827, 0.9049, 0.7489], ["O", 0.3438, 0.6078, 0.491], ["Zr", 0.0762, 0.0956, 0.6117], ["Zr", 0.8596, 0.8365, 0.5395], ["Zr", 0.7952, 0.8498, 0.6936], ["Zr", 0.1509, 0.3965, 0.583], ["O", 0.3939, 0.3692, 0.4795], ["O", 0.1382, 0.2863, 0.5175], ["O", 0.6127, 0.3175, 0.7371], ["O", 0.9479, 0.2245, 0.578], ["O", 0.5122, 0.4387, 0.8904], ["O", 0.5181, 0.2648, 0.4158], ["O", 0.5893, 0.6053, 0.2743], ["Zr", 0.1085, 0.1848, 0.3552], ["O", 0.8555, 0.6784, 0.5226], ["O", 0.6976, 0.9888, 0.6374], ["O", 0.1879, 0.8071, 0.4484], ["O", 0.079, 0.983, 0.8553], ["Sr", 0.7426, 0.9593, 0.8303], ["O", 0.4171, 0.3852, 0.6759], ["Zr", 0.7743, 0.5731, 0.5973], ["O", 0.1217, 0.4959, 0.3072], ["O", 0.654, 0.1484, 0.3602], ["O", 0.5907, 0.0119, 0.7952], ["O", 0.6977, 0.8932, 0.2589], ["O", 0.9602, 0.0334, 0.5395], ["O", 0.7004, 0.2644, 0.4618], ["Zr", 0.0352, 0.5378, 0.6499], ["Zr", 0.4255, 0.3464, 0.5942], ["O", 0.0506, 0.1188, 0.435], ["Zr", 0.3245, 0.7715, 0.4649], ["Sr", 0.7944, 0.0739, 0.3227], ["O", 0.7007, 0.5588, 0.7944], ["Zr", 0.3743, 0.5046, 0.4237], ["O", 0.7416, 0.2466, 0.6092], ["O", 0.4172, 0.9466, 0.4127], ["O", 0.9645, 0.6438, 0.6162], ["O", 0.3993, 0.6333, 0.3615], ["O", 0.9388, 0.801, 0.7055], ["Zr", 0.6718, 0.5639, 0.3485], ["O", 0.6844, 0.8292, 0.5306], ["O", 0.2669, 0.2635, 0.2968], ["Sr", 0.9606, 0.6465, 0.4381], ["O", 0.5809, 0.5131, 0.5513], ["Zr", 0.2622, 0.978, 0.4058], ["Zr", 0.5979, 0.2301, 0.6611], ["Zr", 0.3214, 0.781, 0.6269], ["Zr", 0.5944, 0.9462, 0.5639], ["O", 0.2617, 0.1699, 0.3964], ["O", 0.2001, 0.3667, 0.4013], ["O", 0.9692, 0.3428, 0.6864], ["O", 0.2096, 0.577, 0.6195], ["Zr", 0.2303, 0.2021, 0.4808], ["Zr", 0.2544, 0.656, 0.3266], ["Zr", 0.9286, 0.1448, 0.4874], ["O", 0.0082, 0.5366, 0.7381], ["O", 0.1084, 0.2987, 0.775], ["O", 0.7239, 0.7565, 0.8818], ["O", 0.4039, 0.7917, 0.7107], ["O", 0.4931, 0.2486, 0.5409], ["O", 0.8985, 0.4398, 0.3796], ["Zr", 0.611, 0.062, 0.4433], ["O", 0.6489, 0.8638, 0.7322], ["Sr", 0.1962, 0.7116, 0.7788], ["Zr", 0.0761, 0.83, 0.6509], ["O", 0.1437, 0.0393, 0.6743], ["Zr", 0.4926, 0.6313, 0.5429], ["O", 0.6918, 0.7462, 0.3621], ["O", 0.8639, 0.8988, 0.7738], ["O", 0.501, 0.6826, 0.8169], ["O", 0.819, 0.3885, 0.8044], ["O", 0.7753, 0.0332, 0.4281], ["O", 0.5153, 0.0487, 0.5202], ["O", 0.3512, 0.4682, 0.5799], ["Sr", 0.4648, 0.9758, 0.3051], ["O", 0.2739, 0.2078, 0.8858], ["O", 0.7093, 0.1666, 0.7078], ["O", 0.4147, 0.1709, 0.6374], ["O", 0.8479, 0.8509, 0.4474], ["O", 0.4759, 0.0788, 0.7232], ["O", 0.9529, 0.3178, 0.4655], ["Zr", 0.9106, 0.8589, 0.3668], ["Zr", 0.3709, 0.0523, 0.5595], ["O", 0.9636, 0.0184, 0.323], ["O", 0.7869, 0.5451, 0.6913], ["Zr", 0.5885, 0.5901, 0.8445], ["O", 0.1042, 0.503, 0.8323], ["Zr", 0.5691, 0.9708, 0.7093], ["Zr", 0.5927, 0.386, 0.4863], ["O", 0.0806, 0.8951, 0.381], ["O", 0.533, 0.8687, 0.4761], ["O", 0.3107, 0.2035, 0.7625], ["O", 0.9987, 0.4474, 0.5711], ["O", 0.8608, 0.682, 0.3425], ["O", 0.275, 0.0506, 0.4865], ["O", 0.2308, 0.814, 0.3246], ["O", 0.4783, 0.4576, 0.3713], ["Zr", 0.016, 0.8766, 0.7878], ["O", 0.9906, 0.2511, 0.344], ["Zr", 0.4286, 0.2883, 0.836], ["O", 0.7444, 0.1046, 0.5202], ["O", 0.2543, 0.177, 0.5685], ["H", 0.5332, 0.5383, 0.2494], ["H", 0.7558, 0.8796, 0.2365], ["H", 0.2762, 0.326, 0.2694], ["H", 0.1512, 0.8108, 0.319], ["H", 0.1446, 0.0653, 0.8689], ["H", 0.1527, 0.4812, 0.8571], ["H", 0.2402, 0.259, 0.8992], ["H", 0.8049, 0.7719, 0.8947]]}, "definitions": "The barrier for holes is the channel's valence edge less the insulator's, and that for electrons is the insulator's conduction edge less the channel's. By our own rule, the glass's valence edge passes over one filled level for every 20 anions, which in oxides usually puts it 0.2 to 0.7 eV under the highest, and with nitrogen can put it further. Its conduction edge passes over up to as many empty levels that are spread over fewer than ten atoms.", "run_times": ["r²SCAN and HSE06 on the channel in our DFT code, 2 runs (3 to 12 atoms): 17 to 235 s each on 16 vCPUs (AMD EPYC, Intel Xeon).", "melt, quench and vibrations of the glass with PET-MAD, 6 runs (99 atoms): 1,407 to 3,397 s each on 4 vCPUs (AMD EPYC).", "r²SCAN relaxation of the glass in our DFT code, 6 runs (99 atoms): 95 to 653 s each on 16 vCPUs (AMD EPYC, Intel Xeon).", "levels of the glass in our DFT code, once with HSE06 and twice with dielectric-dependent PBE0, 6 runs (99 atoms): 239 to 383 s each on 16 vCPUs (AMD EPYC, Intel Xeon).", "melt and quench of the film with PET-MAD, 16 runs (148 atoms): 1,326 to 3,164 s each on 4 vCPUs (AMD EPYC, Intel Xeon).", "relaxation of the sheet on the film with PET-MAD and D3, 16 runs (184 atoms): 489 to 826 s each on 4 vCPUs (AMD EPYC).", "r²SCAN+rVV10 relaxation of the stack in our DFT code, 16 runs (184 atoms): 128 to 544 s each on 16 vCPUs (AMD EPYC, Intel Xeon)."]}